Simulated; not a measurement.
{"formula": "SrAg2GeSe4", "space_group": "I222", "property": "electronic permittivity and Born charges", "method": {"name": "HSE06 perturbation theory, with the ions held, on the structure from r²SCAN+rVV10", "program": "dft", "known_error": "In our tests of HSE06 on 19 crystals without moments, the electronic permittivity was typically 2% from the measured one, and at worst 35% too low."}, "notes": ["The structure's stability wasn't tested in HSE06.", "The remaining notes are on the crystal's structure and ground state.", "r²SCAN+rVV10 puts Cu's and Ag's filled d levels too high, so such a compound's gap is typically 0.6 to 1.1 eV too narrow, and can close."], "caution": "Some of these results are doubtful; see the notes after them.", "structure": {"cell": {"a": 7.098, "b": 7.181, "c": 7.883}, "sites": [["Ag", "4i", 0, 0, 0.3111], ["Sr", "2b", 0.5, 0, 0], ["Ge", "2d", 0, 0.5, 0], ["Se", "8k", 0.1927, 0.3061, 0.1685]], "relaxed_in": "r²SCAN+rVV10", "starting_structure": "a calculated one, made by putting other elements into a structure from the Materials Project or the Crystallography Open Database and relaxing it with the learned potential PET-OMat"}, "values": {"electronic_permittivity": null, "refractive_index": null, "principal_refractive_indices": null, "birefringence": null, "reflectance_below_the_gap": null, "electronic_polarisability_Å3_per_formula_unit": null, "electronic_permittivity_tensor": null, "born_charges_e": null}, "ground_state": {"method": "r²SCAN+rVV10", "program": "dft", "energy_above_hull_meV_per_atom": 0, "magnetic_order": "none"}, "notes_on_the_results": {"notes": ["The numbers that follow are only as calculated, and are too unsure to count as results. The response to a field didn't converge with the k-points of our usual mesh, and no finer one was run.", "Electronic permittivity ε∞, with the ions held: 7.25 along a, 6.85 along b and 5.98 along c, with a mean of 6.69. Well below the gap and above the vibrations, the mean gives a refractive index of 2.587, and the birefringence is 0.246.", "Born charges in e, as means over directions: Ag +1.17 (principal values +0.62, +1.29 and +1.59), Sr +2.76 (principal values +2.46, +2.80 and +3.01), Ge +2.63 (principal values +2.29, +2.78 and +2.83), Se −1.93 (principal values −2.42, −1.88 and −1.49).", "Where the gap without exact exchange is narrow or closed, as it is here, HSE06's electronic permittivity can be far off."]}, "run_times": {"this_property": ["HSE06 single point (8 atoms, 45 k-points): 11 s on 16 vCPUs (AMD EPYC).", "HSE06 DFPT permittivity and Born charges with their ground state (8 atoms, 45 k-points): 20 min on 16 vCPUs (Intel Xeon).", "Together these used 5.3 vCPU-hours."]}}